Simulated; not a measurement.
{"formula": "Ti8C3ON4", "space_group": "R-3m", "property": "electric field gradients and quadrupole couplings", "method": {"name": "r²SCAN", "program": "dft", "known_error": "In our tests on 74 crystals, 83 quadrupole couplings of various elements lay typically 10% from the measured ones, and within 25% four times in five, though small ones can be far off."}, "notes": ["The gradients are for atoms at rest. Vzz is the tensor's principal value of largest size. A coupling is the size of eQVzz/h, for the isotope's tabulated quadrupole moment Q (Stone, IAEA, INDC(NDS)-0833, 2021). A site's number counts its element's sites in the structure's order."], "caution": "Some of these results are doubtful; see the notes after them.", "values": {"sites": {"Ti1": {"Vzz_1e21_V_per_m2": 0.06, "asymmetry": 0.0, "isotope": "49Ti", "quadrupole_coupling_size_MHz": 0.338, "highest_NQR_line_MHz": 0.072}, "Ti2": {"Vzz_1e21_V_per_m2": 4.21, "asymmetry": 0.05, "isotope": "49Ti", "quadrupole_coupling_size_MHz": 25.1, "highest_NQR_line_MHz": 5.39}, "C": {"Vzz_1e21_V_per_m2": -0.17, "asymmetry": 0.52}, "O": {"Vzz_1e21_V_per_m2": 0.46, "asymmetry": 0.0, "isotope": "17O", "quadrupole_coupling_size_MHz": 0.285, "highest_NQR_line_MHz": 0.086}, "N1": {"Vzz_1e21_V_per_m2": -0.23, "asymmetry": 0.0, "Vzz_axis": "along c", "isotope": "14N", "quadrupole_coupling_size_MHz": 0.114, "highest_NQR_line_MHz": 0.086}, "N2": {"Vzz_1e21_V_per_m2": 0.3, "asymmetry": 0.02, "Vzz_axis": "at 65° to its shortest bond (to Ti)", "isotope": "14N", "quadrupole_coupling_size_MHz": 0.149, "highest_NQR_line_MHz": 0.113}}}, "structure": {"cell": {"a": 6.047, "c": 14.774}, "sites": [["Ti", "6c", 0, 0, 0.2498], ["Ti", "18h", 0.1608, 0.8392, 0.0823], ["C", "9d", 0.5, 0, 0.5], ["O", "3b", 0, 0, 0.5], ["N", "3a", 0, 0, 0], ["N", "9e", 0.5, 0, 0]], "relaxed_in": "r²SCAN", "starting_structure": "a calculated one from the Alexandria database"}, "ground_state": {"method": "r²SCAN", "program": "dft", "energy_above_hull_meV_per_atom": 15, "magnetic_order": "none"}, "notes_on_the_results": {"notes": ["By Löwdin's projections, N1's p orbital along the axis of Vzz holds 1.42 electrons, and the two across it 1.42 each on average; N2's p orbital along the axis of Vzz holds 1.44 electrons, and the two across it 1.44 each on average. These counts move charge from anions to cations, so they compare only between sites with like neighbours, and to about 0.03 electron. In our tests an imbalance of under 0.2 electron followed the gradient poorly.", "At Ti1, Ti2, C and O, a coarser mesh of k-points may change the gradient by up to a quarter, or by 0.04 × 10²¹ V/m² where it is small."]}, "run_times": {"this_property": ["r²SCAN single point with electric field gradients (16 atoms, 11×11×11 k-mesh): 10 s on 16 vCPUs (AMD EPYC).", "r²SCAN single point with electric field gradients (16 atoms, 8×8×8 k-mesh): 22 s on 4 vCPUs (AMD EPYC).", "r²SCAN single point (16 atoms, 11×11×11 k-mesh): 19 s on 16 vCPUs (AMD EPYC).", "Together these used 9.2 vCPU-minutes."]}}